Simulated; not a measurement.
{"series": "Quadrupole couplings: added H atoms in amorphous In–Ga–Zn oxides in which Zn is 1/4 of the cations", "what_changes": "how much of the rest is Ga, in place of In, and the rate of cooling where the members' names differ in it", "about": "These values are gathered from the members' own records, and the series may have further members that aren't given here. A pair of members is compared in the methods that have both. The methods disagree on it if two put it in opposite orders, each by more than any stated margin, and it's otherwise too close to tell if one is within that margin. Signs are counted likewise. A percentage is null where the mean size is within the margin. Agreement between methods doesn't show that they're right.", "quantities": [{"quantity": "the mean over a film of the size of ²H's C_Q at a hydroxyl's H at charge +1, in MHz", "methods_and_checks": ["Plane-wave PAW DFT in VASP 6.6.1, with the potentials In_d, Ga_d_GW, Zn, O and H, at 450 eV, in a periodic amorphous cell of about 72 metal atoms, made self-consistent at the one k-point (¼, ¼, ¼). Each run begins with a rough one in PBEsol, which in a charged cell gives a BRMIX warning, as it starts from neutral atoms. Every run is a single point at a structure that r²SCAN relaxed in our DFT code, in a cell that a learned potential had quenched. A defect's structure is a minimum from a search about one site. It needn't be the lowest there, nor its charge the stable one. The cell has one defect for about 100 O, and a uniform background cancels any charge. Its O are matched to the perfect film's by the least movement, which also names any vacant site, and a distance from the defect is from the nearest of that site and its H. r²SCAN and LAK are meta-GGAs, and HSE06 is a screened hybrid. A quadrupole coupling, as NMR sees it, is C_Q = eQV_zz/h, where V_zz is the largest principal value in size of the electric field gradient at the nucleus, with the atoms at rest and no spin. η is that tensor's asymmetry, from 0 to 1, and near 1 the sign of C_Q means little. Q is 2.85783 for ²H, −25.58 for ¹⁷O, 772 for ¹¹⁵In, 107 for ⁷¹Ga and 122 for ⁶⁷Zn, in mb (Pyykkö, Mol. Phys. 116, 1328, 2018), the last good to 8%. The cores are frozen, so their polarisation is left out. The atoms described are any H, any hydroxyl's O, the nearest metal to any H on metal and, where electrons are trapped, the nearby metal or pair of metals whose spheres gain most s electrons in r²SCAN. Beside an H, those must also match the metals that hold the electrons in our DFT code. If that leaves no O or no metal, the most changed one is added, which is that within 4 Å whose 1s level the defect moves most, up or down. In, Ga and Zn count as bonded to O within 2.65, 2.35 and 2.5 Å, and to H within 2.45, 2.2 and 2.25, and H to O within 1.3. Against PySCF's r²SCAN with all electrons in 11 small molecules, the gradients at In, Ga and Zn were on average 10 to 12% too small with the usual potentials, and 2 to 4% with semicore ones, which free the next s and p shells. With either they were about 4% too small at O, and 3% too large at H. In four cells of amorphous InGaZnO₄, semicore potentials raised In's by 10%, Ga's by 9% and Zn's by 4%. No value here is corrected for that. In five defects' cells with the usual potentials, a cutoff of 600 eV or four k-points moved an element's in r²SCAN by under 1% on average. No larger cell was tried, and no second code has repeated a film. Against seven measured couplings of Zn, Ga and O in crystalline oxides and hydroxides, r²SCAN's median miss was 20%, which misses our bar of 15%, LAK's 20% and HSE06's 18%. r²SCAN's were 20 to 26% too small at three Ga, 43% at the one Zn, and up to 17% too large at three O. With semicore potentials, which we tried afterwards, its median miss was 18%. We found none at In or H, or in a film. Sites with no such form, which can be most of them, give no value. Two sites that lead to one form count once, and a quantity is over those that have it in all its methods. The methods share their atoms, so they can agree on a difference that is only the sample's scatter."], "members": [{"member": "In:Ga:Zn = 2:1:1, cooled at 10 K/ps", "note": "Over 33 values, with a standard error of about 0.008. In 7, the form leaves a lasting rearrangement of the film. In 1, the form relaxes to another structure in HSE06. In 4, the form lies over another that a wider search found at its site.", "r²SCAN": 0.233, "LAK": 0.232, "HSE06": 0.234}, {"member": "In:Ga:Zn = 1:2:1, cooled at 10 K/ps", "note": "Over 32 values, with a standard error of about 0.007. In 2, the form lies over another that a wider search found at its site. In 7, the form leaves a lasting rearrangement of the film.", "r²SCAN": 0.244, "LAK": 0.243, "HSE06": 0.245}], "agreement": {"margin": 0.012, "all methods": {"on_each_member's_sign": {"agree": 2, "disagree": 0}, "on_each_pair's_order": {"agree": 0, "disagree": 0, "too_close_to_tell": 1}}, "LAK against r²SCAN": {"on_each_member's_sign": {"agree": 2, "disagree": 0}, "on_each_pair's_order": {"agree": 0, "disagree": 0, "too_close_to_tell": 1}, "mean_difference": -0.001, "mean_absolute_difference_as_percent_of_the_mean_size": 0.4, "mean_absolute_difference_in_changes_between_members_as_percent_of_their_mean_size": null}, "HSE06 against r²SCAN": {"on_each_member's_sign": {"agree": 2, "disagree": 0}, "on_each_pair's_order": {"agree": 0, "disagree": 0, "too_close_to_tell": 1}, "mean_difference": 0.001, "mean_absolute_difference_as_percent_of_the_mean_size": 0.4, "mean_absolute_difference_in_changes_between_members_as_percent_of_their_mean_size": null}}}, {"quantity": "the mean over a film of the size of ²H's C_Q at a hydroxyl's H at charge −1 (with two electrons trapped on metals), in MHz", "methods_and_checks": ["Plane-wave PAW DFT in VASP 6.6.1, with the potentials In_d, Ga_d_GW, Zn, O and H, at 450 eV, in a periodic amorphous cell of about 72 metal atoms, made self-consistent at the one k-point (¼, ¼, ¼). Each run begins with a rough one in PBEsol, which in a charged cell gives a BRMIX warning, as it starts from neutral atoms. Every run is a single point at a structure that r²SCAN relaxed in our DFT code, in a cell that a learned potential had quenched. A defect's structure is a minimum from a search about one site. It needn't be the lowest there, nor its charge the stable one. The cell has one defect for about 100 O, and a uniform background cancels any charge. Its O are matched to the perfect film's by the least movement, which also names any vacant site, and a distance from the defect is from the nearest of that site and its H. r²SCAN and LAK are meta-GGAs, and HSE06 is a screened hybrid. A quadrupole coupling, as NMR sees it, is C_Q = eQV_zz/h, where V_zz is the largest principal value in size of the electric field gradient at the nucleus, with the atoms at rest and no spin. η is that tensor's asymmetry, from 0 to 1, and near 1 the sign of C_Q means little. Q is 2.85783 for ²H, −25.58 for ¹⁷O, 772 for ¹¹⁵In, 107 for ⁷¹Ga and 122 for ⁶⁷Zn, in mb (Pyykkö, Mol. Phys. 116, 1328, 2018), the last good to 8%. The cores are frozen, so their polarisation is left out. The atoms described are any H, any hydroxyl's O, the nearest metal to any H on metal and, where electrons are trapped, the nearby metal or pair of metals whose spheres gain most s electrons in r²SCAN. Beside an H, those must also match the metals that hold the electrons in our DFT code. If that leaves no O or no metal, the most changed one is added, which is that within 4 Å whose 1s level the defect moves most, up or down. In, Ga and Zn count as bonded to O within 2.65, 2.35 and 2.5 Å, and to H within 2.45, 2.2 and 2.25, and H to O within 1.3. Against PySCF's r²SCAN with all electrons in 11 small molecules, the gradients at In, Ga and Zn were on average 10 to 12% too small with the usual potentials, and 2 to 4% with semicore ones, which free the next s and p shells. With either they were about 4% too small at O, and 3% too large at H. In four cells of amorphous InGaZnO₄, semicore potentials raised In's by 10%, Ga's by 9% and Zn's by 4%. No value here is corrected for that. In five defects' cells with the usual potentials, a cutoff of 600 eV or four k-points moved an element's in r²SCAN by under 1% on average. No larger cell was tried, and no second code has repeated a film. Against seven measured couplings of Zn, Ga and O in crystalline oxides and hydroxides, r²SCAN's median miss was 20%, which misses our bar of 15%, LAK's 20% and HSE06's 18%. r²SCAN's were 20 to 26% too small at three Ga, 43% at the one Zn, and up to 17% too large at three O. With semicore potentials, which we tried afterwards, its median miss was 18%. We found none at In or H, or in a film. Sites with no such form, which can be most of them, give no value. Two sites that lead to one form count once, and a quantity is over those that have it in all its methods. The methods share their atoms, so they can agree on a difference that is only the sample's scatter."], "members": [{"member": "In:Ga:Zn = 2:1:1, cooled at 10 K/ps", "note": "Over 33 values, with a standard error of about 0.009. In 20, the form is shallow in r²SCAN, and may ionise in a larger cell. In 17, the form leaves a lasting rearrangement of the film. In 33, the form is of a sort that in HSE06 is almost never as stable as charge +1, except in Ga-rich films with no In. In 5, the form lies over another that a wider search found at its site. In 5, the form relaxes to another structure in HSE06.", "r²SCAN": 0.239, "LAK": 0.237, "HSE06": 0.24}, {"member": "In:Ga:Zn = 1:2:1, cooled at 10 K/ps", "note": "Over 33 values, with a standard error of about 0.008. In 33, the form is of a sort that in HSE06 is almost never as stable as charge +1, except in Ga-rich films with no In. In 22, the form leaves a lasting rearrangement of the film. In 4, the form lies over another that a wider search found at its site. In 12, the form is shallow in r²SCAN, and may ionise in a larger cell.", "r²SCAN": 0.252, "LAK": 0.251, "HSE06": 0.254}], "agreement": {"margin": 0.012, "all methods": {"on_each_member's_sign": {"agree": 2, "disagree": 0}, "on_each_pair's_order": {"agree": 1, "disagree": 0}}, "LAK against r²SCAN": {"on_each_member's_sign": {"agree": 2, "disagree": 0}, "on_each_pair's_order": {"agree": 1, "disagree": 0}, "mean_difference": -0.0015, "mean_absolute_difference_as_percent_of_the_mean_size": 0.6, "mean_absolute_difference_in_changes_between_members_as_percent_of_their_mean_size": 7.7}, "HSE06 against r²SCAN": {"on_each_member's_sign": {"agree": 2, "disagree": 0}, "on_each_pair's_order": {"agree": 1, "disagree": 0}, "mean_difference": 0.0015, "mean_absolute_difference_as_percent_of_the_mean_size": 0.6, "mean_absolute_difference_in_changes_between_members_as_percent_of_their_mean_size": 7.7}}}, {"quantity": "the mean over a film of the size of ²H's C_Q at an H on metal at charge −1, in MHz", "methods_and_checks": ["Plane-wave PAW DFT in VASP 6.6.1, with the potentials In_d, Ga_d_GW, Zn, O and H, at 450 eV, in a periodic amorphous cell of about 72 metal atoms, made self-consistent at the one k-point (¼, ¼, ¼). Each run begins with a rough one in PBEsol, which in a charged cell gives a BRMIX warning, as it starts from neutral atoms. Every run is a single point at a structure that r²SCAN relaxed in our DFT code, in a cell that a learned potential had quenched. A defect's structure is a minimum from a search about one site. It needn't be the lowest there, nor its charge the stable one. The cell has one defect for about 100 O, and a uniform background cancels any charge. Its O are matched to the perfect film's by the least movement, which also names any vacant site, and a distance from the defect is from the nearest of that site and its H. r²SCAN and LAK are meta-GGAs, and HSE06 is a screened hybrid. A quadrupole coupling, as NMR sees it, is C_Q = eQV_zz/h, where V_zz is the largest principal value in size of the electric field gradient at the nucleus, with the atoms at rest and no spin. η is that tensor's asymmetry, from 0 to 1, and near 1 the sign of C_Q means little. Q is 2.85783 for ²H, −25.58 for ¹⁷O, 772 for ¹¹⁵In, 107 for ⁷¹Ga and 122 for ⁶⁷Zn, in mb (Pyykkö, Mol. Phys. 116, 1328, 2018), the last good to 8%. The cores are frozen, so their polarisation is left out. The atoms described are any H, any hydroxyl's O, the nearest metal to any H on metal and, where electrons are trapped, the nearby metal or pair of metals whose spheres gain most s electrons in r²SCAN. Beside an H, those must also match the metals that hold the electrons in our DFT code. If that leaves no O or no metal, the most changed one is added, which is that within 4 Å whose 1s level the defect moves most, up or down. In, Ga and Zn count as bonded to O within 2.65, 2.35 and 2.5 Å, and to H within 2.45, 2.2 and 2.25, and H to O within 1.3. Against PySCF's r²SCAN with all electrons in 11 small molecules, the gradients at In, Ga and Zn were on average 10 to 12% too small with the usual potentials, and 2 to 4% with semicore ones, which free the next s and p shells. With either they were about 4% too small at O, and 3% too large at H. In four cells of amorphous InGaZnO₄, semicore potentials raised In's by 10%, Ga's by 9% and Zn's by 4%. No value here is corrected for that. In five defects' cells with the usual potentials, a cutoff of 600 eV or four k-points moved an element's in r²SCAN by under 1% on average. No larger cell was tried, and no second code has repeated a film. Against seven measured couplings of Zn, Ga and O in crystalline oxides and hydroxides, r²SCAN's median miss was 20%, which misses our bar of 15%, LAK's 20% and HSE06's 18%. r²SCAN's were 20 to 26% too small at three Ga, 43% at the one Zn, and up to 17% too large at three O. With semicore potentials, which we tried afterwards, its median miss was 18%. We found none at In or H, or in a film. Sites with no such form, which can be most of them, give no value. Two sites that lead to one form count once, and a quantity is over those that have it in all its methods. The methods share their atoms, so they can agree on a difference that is only the sample's scatter."], "members": [{"member": "In:Ga:Zn = 2:1:1, cooled at 10 K/ps", "note": "Over 32 values, with a standard error of about 0.003. In 9, the form leaves a lasting rearrangement of the film. In 32, the form is of a sort that usually isn't the lowest at this charge. In 1, the form relaxes to another structure in HSE06.", "r²SCAN": 0.059, "LAK": 0.061, "HSE06": 0.061}, {"member": "In:Ga:Zn = 1:2:1, cooled at 10 K/ps", "note": "Over 31 values, with a standard error of about 0.003. In 17, the form leaves a lasting rearrangement of the film. In 31, the form is of a sort that usually isn't the lowest at this charge.", "r²SCAN": 0.066, "LAK": 0.068, "HSE06": 0.067}], "agreement": {"margin": 0.004, "all methods": {"on_each_member's_sign": {"agree": 2, "disagree": 0}, "on_each_pair's_order": {"agree": 1, "disagree": 0}}, "LAK against r²SCAN": {"on_each_member's_sign": {"agree": 2, "disagree": 0}, "on_each_pair's_order": {"agree": 1, "disagree": 0}, "mean_difference": 0.002, "mean_absolute_difference_as_percent_of_the_mean_size": 3.2, "mean_absolute_difference_in_changes_between_members_as_percent_of_their_mean_size": 0.0}, "HSE06 against r²SCAN": {"on_each_member's_sign": {"agree": 2, "disagree": 0}, "on_each_pair's_order": {"agree": 1, "disagree": 0}, "mean_difference": 0.0015, "mean_absolute_difference_as_percent_of_the_mean_size": 2.4, "mean_absolute_difference_in_changes_between_members_as_percent_of_their_mean_size": 14.3}}}, {"quantity": "the mean over a film of the size of ¹¹⁵In's C_Q at a metal with a share of the trapped electrons at charge −1 (with two electrons trapped on metals), in MHz", "methods_and_checks": ["Plane-wave PAW DFT in VASP 6.6.1, with the potentials In_d, Ga_d_GW, Zn, O and H, at 450 eV, in a periodic amorphous cell of about 72 metal atoms, made self-consistent at the one k-point (¼, ¼, ¼). Each run begins with a rough one in PBEsol, which in a charged cell gives a BRMIX warning, as it starts from neutral atoms. Every run is a single point at a structure that r²SCAN relaxed in our DFT code, in a cell that a learned potential had quenched. A defect's structure is a minimum from a search about one site. It needn't be the lowest there, nor its charge the stable one. The cell has one defect for about 100 O, and a uniform background cancels any charge. Its O are matched to the perfect film's by the least movement, which also names any vacant site, and a distance from the defect is from the nearest of that site and its H. r²SCAN and LAK are meta-GGAs, and HSE06 is a screened hybrid. A quadrupole coupling, as NMR sees it, is C_Q = eQV_zz/h, where V_zz is the largest principal value in size of the electric field gradient at the nucleus, with the atoms at rest and no spin. η is that tensor's asymmetry, from 0 to 1, and near 1 the sign of C_Q means little. Q is 2.85783 for ²H, −25.58 for ¹⁷O, 772 for ¹¹⁵In, 107 for ⁷¹Ga and 122 for ⁶⁷Zn, in mb (Pyykkö, Mol. Phys. 116, 1328, 2018), the last good to 8%. The cores are frozen, so their polarisation is left out. The atoms described are any H, any hydroxyl's O, the nearest metal to any H on metal and, where electrons are trapped, the nearby metal or pair of metals whose spheres gain most s electrons in r²SCAN. Beside an H, those must also match the metals that hold the electrons in our DFT code. If that leaves no O or no metal, the most changed one is added, which is that within 4 Å whose 1s level the defect moves most, up or down. In, Ga and Zn count as bonded to O within 2.65, 2.35 and 2.5 Å, and to H within 2.45, 2.2 and 2.25, and H to O within 1.3. Against PySCF's r²SCAN with all electrons in 11 small molecules, the gradients at In, Ga and Zn were on average 10 to 12% too small with the usual potentials, and 2 to 4% with semicore ones, which free the next s and p shells. With either they were about 4% too small at O, and 3% too large at H. In four cells of amorphous InGaZnO₄, semicore potentials raised In's by 10%, Ga's by 9% and Zn's by 4%. No value here is corrected for that. In five defects' cells with the usual potentials, a cutoff of 600 eV or four k-points moved an element's in r²SCAN by under 1% on average. No larger cell was tried, and no second code has repeated a film. Against seven measured couplings of Zn, Ga and O in crystalline oxides and hydroxides, r²SCAN's median miss was 20%, which misses our bar of 15%, LAK's 20% and HSE06's 18%. r²SCAN's were 20 to 26% too small at three Ga, 43% at the one Zn, and up to 17% too large at three O. With semicore potentials, which we tried afterwards, its median miss was 18%. We found none at In or H, or in a film. Sites with no such form, which can be most of them, give no value. Two sites that lead to one form count once, and a quantity is over those that have it in all its methods. The methods share their atoms, so they can agree on a difference that is only the sample's scatter."], "members": [{"member": "In:Ga:Zn = 2:1:1, cooled at 10 K/ps", "note": "Over 45 values, with a standard error of about 14. In 29, the form is shallow in r²SCAN, and may ionise in a larger cell. In 24, the form leaves a lasting rearrangement of the film. In 45, the form is of a sort that in HSE06 is almost never as stable as charge +1, except in Ga-rich films with no In. In 7, the form lies over another that a wider search found at its site. In 7, the form relaxes to another structure in HSE06.", "r²SCAN": 266.0, "LAK": 276.0, "HSE06": 285.0}, {"member": "In:Ga:Zn = 1:2:1, cooled at 10 K/ps", "note": "Over 27 values, with a standard error of about 15. In 27, the form is of a sort that in HSE06 is almost never as stable as charge +1, except in Ga-rich films with no In. In 20, the form leaves a lasting rearrangement of the film. In 4, the form lies over another that a wider search found at its site. In 11, the form is shallow in r²SCAN, and may ionise in a larger cell.", "r²SCAN": 339.0, "LAK": 347.0, "HSE06": 359.0}], "agreement": {"margin": 22.0, "all methods": {"on_each_member's_sign": {"agree": 2, "disagree": 0}, "on_each_pair's_order": {"agree": 1, "disagree": 0}}, "LAK against r²SCAN": {"on_each_member's_sign": {"agree": 2, "disagree": 0}, "on_each_pair's_order": {"agree": 1, "disagree": 0}, "mean_difference": 9.0, "mean_absolute_difference_as_percent_of_the_mean_size": 3.0, "mean_absolute_difference_in_changes_between_members_as_percent_of_their_mean_size": 2.7}, "HSE06 against r²SCAN": {"on_each_member's_sign": {"agree": 2, "disagree": 0}, "on_each_pair's_order": {"agree": 1, "disagree": 0}, "mean_difference": 19.5, "mean_absolute_difference_as_percent_of_the_mean_size": 6.4, "mean_absolute_difference_in_changes_between_members_as_percent_of_their_mean_size": 1.4}}}, {"quantity": "the mean over a film of the size of ¹¹⁵In's C_Q at the most changed metal within 4 Å at charge +1, in MHz", "methods_and_checks": ["Plane-wave PAW DFT in VASP 6.6.1, with the potentials In_d, Ga_d_GW, Zn, O and H, at 450 eV, in a periodic amorphous cell of about 72 metal atoms, made self-consistent at the one k-point (¼, ¼, ¼). Each run begins with a rough one in PBEsol, which in a charged cell gives a BRMIX warning, as it starts from neutral atoms. Every run is a single point at a structure that r²SCAN relaxed in our DFT code, in a cell that a learned potential had quenched. A defect's structure is a minimum from a search about one site. It needn't be the lowest there, nor its charge the stable one. The cell has one defect for about 100 O, and a uniform background cancels any charge. Its O are matched to the perfect film's by the least movement, which also names any vacant site, and a distance from the defect is from the nearest of that site and its H. r²SCAN and LAK are meta-GGAs, and HSE06 is a screened hybrid. A quadrupole coupling, as NMR sees it, is C_Q = eQV_zz/h, where V_zz is the largest principal value in size of the electric field gradient at the nucleus, with the atoms at rest and no spin. η is that tensor's asymmetry, from 0 to 1, and near 1 the sign of C_Q means little. Q is 2.85783 for ²H, −25.58 for ¹⁷O, 772 for ¹¹⁵In, 107 for ⁷¹Ga and 122 for ⁶⁷Zn, in mb (Pyykkö, Mol. Phys. 116, 1328, 2018), the last good to 8%. The cores are frozen, so their polarisation is left out. The atoms described are any H, any hydroxyl's O, the nearest metal to any H on metal and, where electrons are trapped, the nearby metal or pair of metals whose spheres gain most s electrons in r²SCAN. Beside an H, those must also match the metals that hold the electrons in our DFT code. If that leaves no O or no metal, the most changed one is added, which is that within 4 Å whose 1s level the defect moves most, up or down. In, Ga and Zn count as bonded to O within 2.65, 2.35 and 2.5 Å, and to H within 2.45, 2.2 and 2.25, and H to O within 1.3. Against PySCF's r²SCAN with all electrons in 11 small molecules, the gradients at In, Ga and Zn were on average 10 to 12% too small with the usual potentials, and 2 to 4% with semicore ones, which free the next s and p shells. With either they were about 4% too small at O, and 3% too large at H. In four cells of amorphous InGaZnO₄, semicore potentials raised In's by 10%, Ga's by 9% and Zn's by 4%. No value here is corrected for that. In five defects' cells with the usual potentials, a cutoff of 600 eV or four k-points moved an element's in r²SCAN by under 1% on average. No larger cell was tried, and no second code has repeated a film. Against seven measured couplings of Zn, Ga and O in crystalline oxides and hydroxides, r²SCAN's median miss was 20%, which misses our bar of 15%, LAK's 20% and HSE06's 18%. r²SCAN's were 20 to 26% too small at three Ga, 43% at the one Zn, and up to 17% too large at three O. With semicore potentials, which we tried afterwards, its median miss was 18%. We found none at In or H, or in a film. Sites with no such form, which can be most of them, give no value. Two sites that lead to one form count once, and a quantity is over those that have it in all its methods. The methods share their atoms, so they can agree on a difference that is only the sample's scatter."], "members": [{"member": "In:Ga:Zn = 2:1:1, cooled at 10 K/ps", "note": "Over 19 values, with a standard error of about 18. In 4, the form leaves a lasting rearrangement of the film. In 3, the form lies over another that a wider search found at its site.", "r²SCAN": 245.0, "LAK": 243.0, "HSE06": 258.0}, {"member": "In:Ga:Zn = 1:2:1, cooled at 10 K/ps", "note": "Over 10 values, with a standard error of about 24. In 3, the form leaves a lasting rearrangement of the film.", "r²SCAN": 240.0, "HSE06": 253.0}]}, {"quantity": "the mean over a film of the size of ¹¹⁵In's C_Q at the nearest metal to an H on metal at charge −1, in MHz", "methods_and_checks": ["Plane-wave PAW DFT in VASP 6.6.1, with the potentials In_d, Ga_d_GW, Zn, O and H, at 450 eV, in a periodic amorphous cell of about 72 metal atoms, made self-consistent at the one k-point (¼, ¼, ¼). Each run begins with a rough one in PBEsol, which in a charged cell gives a BRMIX warning, as it starts from neutral atoms. Every run is a single point at a structure that r²SCAN relaxed in our DFT code, in a cell that a learned potential had quenched. A defect's structure is a minimum from a search about one site. It needn't be the lowest there, nor its charge the stable one. The cell has one defect for about 100 O, and a uniform background cancels any charge. Its O are matched to the perfect film's by the least movement, which also names any vacant site, and a distance from the defect is from the nearest of that site and its H. r²SCAN and LAK are meta-GGAs, and HSE06 is a screened hybrid. A quadrupole coupling, as NMR sees it, is C_Q = eQV_zz/h, where V_zz is the largest principal value in size of the electric field gradient at the nucleus, with the atoms at rest and no spin. η is that tensor's asymmetry, from 0 to 1, and near 1 the sign of C_Q means little. Q is 2.85783 for ²H, −25.58 for ¹⁷O, 772 for ¹¹⁵In, 107 for ⁷¹Ga and 122 for ⁶⁷Zn, in mb (Pyykkö, Mol. Phys. 116, 1328, 2018), the last good to 8%. The cores are frozen, so their polarisation is left out. The atoms described are any H, any hydroxyl's O, the nearest metal to any H on metal and, where electrons are trapped, the nearby metal or pair of metals whose spheres gain most s electrons in r²SCAN. Beside an H, those must also match the metals that hold the electrons in our DFT code. If that leaves no O or no metal, the most changed one is added, which is that within 4 Å whose 1s level the defect moves most, up or down. In, Ga and Zn count as bonded to O within 2.65, 2.35 and 2.5 Å, and to H within 2.45, 2.2 and 2.25, and H to O within 1.3. Against PySCF's r²SCAN with all electrons in 11 small molecules, the gradients at In, Ga and Zn were on average 10 to 12% too small with the usual potentials, and 2 to 4% with semicore ones, which free the next s and p shells. With either they were about 4% too small at O, and 3% too large at H. In four cells of amorphous InGaZnO₄, semicore potentials raised In's by 10%, Ga's by 9% and Zn's by 4%. No value here is corrected for that. In five defects' cells with the usual potentials, a cutoff of 600 eV or four k-points moved an element's in r²SCAN by under 1% on average. No larger cell was tried, and no second code has repeated a film. Against seven measured couplings of Zn, Ga and O in crystalline oxides and hydroxides, r²SCAN's median miss was 20%, which misses our bar of 15%, LAK's 20% and HSE06's 18%. r²SCAN's were 20 to 26% too small at three Ga, 43% at the one Zn, and up to 17% too large at three O. With semicore potentials, which we tried afterwards, its median miss was 18%. We found none at In or H, or in a film. Sites with no such form, which can be most of them, give no value. Two sites that lead to one form count once, and a quantity is over those that have it in all its methods. The methods share their atoms, so they can agree on a difference that is only the sample's scatter."], "members": [{"member": "In:Ga:Zn = 2:1:1, cooled at 10 K/ps", "note": "Over 14 values, with a standard error of about 22. In 4, the form leaves a lasting rearrangement of the film. In 14, the form is of a sort that usually isn't the lowest at this charge. In 1, the form relaxes to another structure in HSE06."}, {"member": "In:Ga:Zn = 1:2:1, cooled at 10 K/ps", "note": "Over 4 values, with a standard error of about 39. In 4, the form is of a sort that usually isn't the lowest at this charge. In 1, the form leaves a lasting rearrangement of the film.", "r²SCAN": 385.0, "LAK": 381.0, "HSE06": 404.0}]}, {"quantity": "the mean over a film of the size of ¹⁷O's C_Q at a hydroxyl's O at charge +1, in MHz", "methods_and_checks": ["Plane-wave PAW DFT in VASP 6.6.1, with the potentials In_d, Ga_d_GW, Zn, O and H, at 450 eV, in a periodic amorphous cell of about 72 metal atoms, made self-consistent at the one k-point (¼, ¼, ¼). Each run begins with a rough one in PBEsol, which in a charged cell gives a BRMIX warning, as it starts from neutral atoms. Every run is a single point at a structure that r²SCAN relaxed in our DFT code, in a cell that a learned potential had quenched. A defect's structure is a minimum from a search about one site. It needn't be the lowest there, nor its charge the stable one. The cell has one defect for about 100 O, and a uniform background cancels any charge. Its O are matched to the perfect film's by the least movement, which also names any vacant site, and a distance from the defect is from the nearest of that site and its H. r²SCAN and LAK are meta-GGAs, and HSE06 is a screened hybrid. A quadrupole coupling, as NMR sees it, is C_Q = eQV_zz/h, where V_zz is the largest principal value in size of the electric field gradient at the nucleus, with the atoms at rest and no spin. η is that tensor's asymmetry, from 0 to 1, and near 1 the sign of C_Q means little. Q is 2.85783 for ²H, −25.58 for ¹⁷O, 772 for ¹¹⁵In, 107 for ⁷¹Ga and 122 for ⁶⁷Zn, in mb (Pyykkö, Mol. Phys. 116, 1328, 2018), the last good to 8%. The cores are frozen, so their polarisation is left out. The atoms described are any H, any hydroxyl's O, the nearest metal to any H on metal and, where electrons are trapped, the nearby metal or pair of metals whose spheres gain most s electrons in r²SCAN. Beside an H, those must also match the metals that hold the electrons in our DFT code. If that leaves no O or no metal, the most changed one is added, which is that within 4 Å whose 1s level the defect moves most, up or down. In, Ga and Zn count as bonded to O within 2.65, 2.35 and 2.5 Å, and to H within 2.45, 2.2 and 2.25, and H to O within 1.3. Against PySCF's r²SCAN with all electrons in 11 small molecules, the gradients at In, Ga and Zn were on average 10 to 12% too small with the usual potentials, and 2 to 4% with semicore ones, which free the next s and p shells. With either they were about 4% too small at O, and 3% too large at H. In four cells of amorphous InGaZnO₄, semicore potentials raised In's by 10%, Ga's by 9% and Zn's by 4%. No value here is corrected for that. In five defects' cells with the usual potentials, a cutoff of 600 eV or four k-points moved an element's in r²SCAN by under 1% on average. No larger cell was tried, and no second code has repeated a film. Against seven measured couplings of Zn, Ga and O in crystalline oxides and hydroxides, r²SCAN's median miss was 20%, which misses our bar of 15%, LAK's 20% and HSE06's 18%. r²SCAN's were 20 to 26% too small at three Ga, 43% at the one Zn, and up to 17% too large at three O. With semicore potentials, which we tried afterwards, its median miss was 18%. We found none at In or H, or in a film. Sites with no such form, which can be most of them, give no value. Two sites that lead to one form count once, and a quantity is over those that have it in all its methods. The methods share their atoms, so they can agree on a difference that is only the sample's scatter."], "members": [{"member": "In:Ga:Zn = 2:1:1, cooled at 10 K/ps", "note": "Over 33 values, with a standard error of about 0.18. In 7, the form leaves a lasting rearrangement of the film. In 1, the form relaxes to another structure in HSE06. In 4, the form lies over another that a wider search found at its site.", "r²SCAN": 5.31, "LAK": 5.51, "HSE06": 5.34}, {"member": "In:Ga:Zn = 1:2:1, cooled at 10 K/ps", "note": "Over 32 values, with a standard error of about 0.16. In 2, the form lies over another that a wider search found at its site. In 7, the form leaves a lasting rearrangement of the film.", "r²SCAN": 6.08, "LAK": 6.15, "HSE06": 6.16}], "agreement": {"margin": 0.26, "all methods": {"on_each_member's_sign": {"agree": 2, "disagree": 0}, "on_each_pair's_order": {"agree": 1, "disagree": 0}}, "LAK against r²SCAN": {"on_each_member's_sign": {"agree": 2, "disagree": 0}, "on_each_pair's_order": {"agree": 1, "disagree": 0}, "mean_difference": 0.135, "mean_absolute_difference_as_percent_of_the_mean_size": 2.4, "mean_absolute_difference_in_changes_between_members_as_percent_of_their_mean_size": 16.9}, "HSE06 against r²SCAN": {"on_each_member's_sign": {"agree": 2, "disagree": 0}, "on_each_pair's_order": {"agree": 1, "disagree": 0}, "mean_difference": 0.055, "mean_absolute_difference_as_percent_of_the_mean_size": 1.0, "mean_absolute_difference_in_changes_between_members_as_percent_of_their_mean_size": 6.5}}}, {"quantity": "the mean over a film of the size of ¹⁷O's C_Q at a hydroxyl's O at charge −1 (with two electrons trapped on metals), in MHz", "methods_and_checks": ["Plane-wave PAW DFT in VASP 6.6.1, with the potentials In_d, Ga_d_GW, Zn, O and H, at 450 eV, in a periodic amorphous cell of about 72 metal atoms, made self-consistent at the one k-point (¼, ¼, ¼). Each run begins with a rough one in PBEsol, which in a charged cell gives a BRMIX warning, as it starts from neutral atoms. Every run is a single point at a structure that r²SCAN relaxed in our DFT code, in a cell that a learned potential had quenched. A defect's structure is a minimum from a search about one site. It needn't be the lowest there, nor its charge the stable one. The cell has one defect for about 100 O, and a uniform background cancels any charge. Its O are matched to the perfect film's by the least movement, which also names any vacant site, and a distance from the defect is from the nearest of that site and its H. r²SCAN and LAK are meta-GGAs, and HSE06 is a screened hybrid. A quadrupole coupling, as NMR sees it, is C_Q = eQV_zz/h, where V_zz is the largest principal value in size of the electric field gradient at the nucleus, with the atoms at rest and no spin. η is that tensor's asymmetry, from 0 to 1, and near 1 the sign of C_Q means little. Q is 2.85783 for ²H, −25.58 for ¹⁷O, 772 for ¹¹⁵In, 107 for ⁷¹Ga and 122 for ⁶⁷Zn, in mb (Pyykkö, Mol. Phys. 116, 1328, 2018), the last good to 8%. The cores are frozen, so their polarisation is left out. The atoms described are any H, any hydroxyl's O, the nearest metal to any H on metal and, where electrons are trapped, the nearby metal or pair of metals whose spheres gain most s electrons in r²SCAN. Beside an H, those must also match the metals that hold the electrons in our DFT code. If that leaves no O or no metal, the most changed one is added, which is that within 4 Å whose 1s level the defect moves most, up or down. In, Ga and Zn count as bonded to O within 2.65, 2.35 and 2.5 Å, and to H within 2.45, 2.2 and 2.25, and H to O within 1.3. Against PySCF's r²SCAN with all electrons in 11 small molecules, the gradients at In, Ga and Zn were on average 10 to 12% too small with the usual potentials, and 2 to 4% with semicore ones, which free the next s and p shells. With either they were about 4% too small at O, and 3% too large at H. In four cells of amorphous InGaZnO₄, semicore potentials raised In's by 10%, Ga's by 9% and Zn's by 4%. No value here is corrected for that. In five defects' cells with the usual potentials, a cutoff of 600 eV or four k-points moved an element's in r²SCAN by under 1% on average. No larger cell was tried, and no second code has repeated a film. Against seven measured couplings of Zn, Ga and O in crystalline oxides and hydroxides, r²SCAN's median miss was 20%, which misses our bar of 15%, LAK's 20% and HSE06's 18%. r²SCAN's were 20 to 26% too small at three Ga, 43% at the one Zn, and up to 17% too large at three O. With semicore potentials, which we tried afterwards, its median miss was 18%. We found none at In or H, or in a film. Sites with no such form, which can be most of them, give no value. Two sites that lead to one form count once, and a quantity is over those that have it in all its methods. The methods share their atoms, so they can agree on a difference that is only the sample's scatter."], "members": [{"member": "In:Ga:Zn = 2:1:1, cooled at 10 K/ps", "note": "Over 33 values, with a standard error of about 0.18. In 20, the form is shallow in r²SCAN, and may ionise in a larger cell. In 17, the form leaves a lasting rearrangement of the film. In 33, the form is of a sort that in HSE06 is almost never as stable as charge +1, except in Ga-rich films with no In. In 5, the form lies over another that a wider search found at its site. In 5, the form relaxes to another structure in HSE06.", "r²SCAN": 5.33, "LAK": 5.58, "HSE06": 5.37}, {"member": "In:Ga:Zn = 1:2:1, cooled at 10 K/ps", "note": "Over 33 values, with a standard error of about 0.19. In 33, the form is of a sort that in HSE06 is almost never as stable as charge +1, except in Ga-rich films with no In. In 22, the form leaves a lasting rearrangement of the film. In 4, the form lies over another that a wider search found at its site. In 12, the form is shallow in r²SCAN, and may ionise in a larger cell.", "r²SCAN": 5.86, "LAK": 5.99, "HSE06": 5.93}], "agreement": {"margin": 0.26, "all methods": {"on_each_member's_sign": {"agree": 2, "disagree": 0}, "on_each_pair's_order": {"agree": 1, "disagree": 0}}, "LAK against r²SCAN": {"on_each_member's_sign": {"agree": 2, "disagree": 0}, "on_each_pair's_order": {"agree": 1, "disagree": 0}, "mean_difference": 0.19, "mean_absolute_difference_as_percent_of_the_mean_size": 3.4, "mean_absolute_difference_in_changes_between_members_as_percent_of_their_mean_size": 22.6}, "HSE06 against r²SCAN": {"on_each_member's_sign": {"agree": 2, "disagree": 0}, "on_each_pair's_order": {"agree": 1, "disagree": 0}, "mean_difference": 0.055, "mean_absolute_difference_as_percent_of_the_mean_size": 1.0, "mean_absolute_difference_in_changes_between_members_as_percent_of_their_mean_size": 5.7}}}, {"quantity": "the mean over a film of the size of ¹⁷O's C_Q at the most changed O within 4 Å at charge −1, in MHz", "methods_and_checks": ["Plane-wave PAW DFT in VASP 6.6.1, with the potentials In_d, Ga_d_GW, Zn, O and H, at 450 eV, in a periodic amorphous cell of about 72 metal atoms, made self-consistent at the one k-point (¼, ¼, ¼). Each run begins with a rough one in PBEsol, which in a charged cell gives a BRMIX warning, as it starts from neutral atoms. Every run is a single point at a structure that r²SCAN relaxed in our DFT code, in a cell that a learned potential had quenched. A defect's structure is a minimum from a search about one site. It needn't be the lowest there, nor its charge the stable one. The cell has one defect for about 100 O, and a uniform background cancels any charge. Its O are matched to the perfect film's by the least movement, which also names any vacant site, and a distance from the defect is from the nearest of that site and its H. r²SCAN and LAK are meta-GGAs, and HSE06 is a screened hybrid. A quadrupole coupling, as NMR sees it, is C_Q = eQV_zz/h, where V_zz is the largest principal value in size of the electric field gradient at the nucleus, with the atoms at rest and no spin. η is that tensor's asymmetry, from 0 to 1, and near 1 the sign of C_Q means little. Q is 2.85783 for ²H, −25.58 for ¹⁷O, 772 for ¹¹⁵In, 107 for ⁷¹Ga and 122 for ⁶⁷Zn, in mb (Pyykkö, Mol. Phys. 116, 1328, 2018), the last good to 8%. The cores are frozen, so their polarisation is left out. The atoms described are any H, any hydroxyl's O, the nearest metal to any H on metal and, where electrons are trapped, the nearby metal or pair of metals whose spheres gain most s electrons in r²SCAN. Beside an H, those must also match the metals that hold the electrons in our DFT code. If that leaves no O or no metal, the most changed one is added, which is that within 4 Å whose 1s level the defect moves most, up or down. In, Ga and Zn count as bonded to O within 2.65, 2.35 and 2.5 Å, and to H within 2.45, 2.2 and 2.25, and H to O within 1.3. Against PySCF's r²SCAN with all electrons in 11 small molecules, the gradients at In, Ga and Zn were on average 10 to 12% too small with the usual potentials, and 2 to 4% with semicore ones, which free the next s and p shells. With either they were about 4% too small at O, and 3% too large at H. In four cells of amorphous InGaZnO₄, semicore potentials raised In's by 10%, Ga's by 9% and Zn's by 4%. No value here is corrected for that. In five defects' cells with the usual potentials, a cutoff of 600 eV or four k-points moved an element's in r²SCAN by under 1% on average. No larger cell was tried, and no second code has repeated a film. Against seven measured couplings of Zn, Ga and O in crystalline oxides and hydroxides, r²SCAN's median miss was 20%, which misses our bar of 15%, LAK's 20% and HSE06's 18%. r²SCAN's were 20 to 26% too small at three Ga, 43% at the one Zn, and up to 17% too large at three O. With semicore potentials, which we tried afterwards, its median miss was 18%. We found none at In or H, or in a film. Sites with no such form, which can be most of them, give no value. Two sites that lead to one form count once, and a quantity is over those that have it in all its methods. The methods share their atoms, so they can agree on a difference that is only the sample's scatter."], "members": [{"member": "In:Ga:Zn = 2:1:1, cooled at 10 K/ps", "note": "Over 32 values, with a standard error of about 0.21. In 9, the form leaves a lasting rearrangement of the film. In 32, the form is of a sort that usually isn't the lowest at this charge. In 1, the form relaxes to another structure in HSE06.", "r²SCAN": 3.7, "LAK": 3.47, "HSE06": 3.85}, {"member": "In:Ga:Zn = 1:2:1, cooled at 10 K/ps", "note": "Over 31 values, with a standard error of about 0.20. In 17, the form leaves a lasting rearrangement of the film. In 31, the form is of a sort that usually isn't the lowest at this charge."}]}, {"quantity": "the mean over a film of the size of ⁶⁷Zn's C_Q at the most changed metal within 4 Å at charge +1, in MHz", "methods_and_checks": ["Plane-wave PAW DFT in VASP 6.6.1, with the potentials In_d, Ga_d_GW, Zn, O and H, at 450 eV, in a periodic amorphous cell of about 72 metal atoms, made self-consistent at the one k-point (¼, ¼, ¼). Each run begins with a rough one in PBEsol, which in a charged cell gives a BRMIX warning, as it starts from neutral atoms. Every run is a single point at a structure that r²SCAN relaxed in our DFT code, in a cell that a learned potential had quenched. A defect's structure is a minimum from a search about one site. It needn't be the lowest there, nor its charge the stable one. The cell has one defect for about 100 O, and a uniform background cancels any charge. Its O are matched to the perfect film's by the least movement, which also names any vacant site, and a distance from the defect is from the nearest of that site and its H. r²SCAN and LAK are meta-GGAs, and HSE06 is a screened hybrid. A quadrupole coupling, as NMR sees it, is C_Q = eQV_zz/h, where V_zz is the largest principal value in size of the electric field gradient at the nucleus, with the atoms at rest and no spin. η is that tensor's asymmetry, from 0 to 1, and near 1 the sign of C_Q means little. Q is 2.85783 for ²H, −25.58 for ¹⁷O, 772 for ¹¹⁵In, 107 for ⁷¹Ga and 122 for ⁶⁷Zn, in mb (Pyykkö, Mol. Phys. 116, 1328, 2018), the last good to 8%. The cores are frozen, so their polarisation is left out. The atoms described are any H, any hydroxyl's O, the nearest metal to any H on metal and, where electrons are trapped, the nearby metal or pair of metals whose spheres gain most s electrons in r²SCAN. Beside an H, those must also match the metals that hold the electrons in our DFT code. If that leaves no O or no metal, the most changed one is added, which is that within 4 Å whose 1s level the defect moves most, up or down. In, Ga and Zn count as bonded to O within 2.65, 2.35 and 2.5 Å, and to H within 2.45, 2.2 and 2.25, and H to O within 1.3. Against PySCF's r²SCAN with all electrons in 11 small molecules, the gradients at In, Ga and Zn were on average 10 to 12% too small with the usual potentials, and 2 to 4% with semicore ones, which free the next s and p shells. With either they were about 4% too small at O, and 3% too large at H. In four cells of amorphous InGaZnO₄, semicore potentials raised In's by 10%, Ga's by 9% and Zn's by 4%. No value here is corrected for that. In five defects' cells with the usual potentials, a cutoff of 600 eV or four k-points moved an element's in r²SCAN by under 1% on average. No larger cell was tried, and no second code has repeated a film. Against seven measured couplings of Zn, Ga and O in crystalline oxides and hydroxides, r²SCAN's median miss was 20%, which misses our bar of 15%, LAK's 20% and HSE06's 18%. r²SCAN's were 20 to 26% too small at three Ga, 43% at the one Zn, and up to 17% too large at three O. With semicore potentials, which we tried afterwards, its median miss was 18%. We found none at In or H, or in a film. Sites with no such form, which can be most of them, give no value. Two sites that lead to one form count once, and a quantity is over those that have it in all its methods. The methods share their atoms, so they can agree on a difference that is only the sample's scatter."], "members": [{"member": "In:Ga:Zn = 2:1:1, cooled at 10 K/ps", "note": "Over 7 values, with a standard error of about 6.5. In 2, the form leaves a lasting rearrangement of the film. In 1, the form relaxes to another structure in HSE06.", "r²SCAN": 31.7, "LAK": 32.2, "HSE06": 32.3}, {"member": "In:Ga:Zn = 1:2:1, cooled at 10 K/ps", "note": "Over 13 values, with a standard error of about 2.8. In 2, the form lies over another that a wider search found at its site. In 3, the form leaves a lasting rearrangement of the film.", "r²SCAN": 26.7, "LAK": 27.1, "HSE06": 27.6}], "agreement": {"margin": 9.2, "all methods": {"on_each_member's_sign": {"agree": 2, "disagree": 0}, "on_each_pair's_order": {"agree": 0, "disagree": 0, "too_close_to_tell": 1}}, "LAK against r²SCAN": {"on_each_member's_sign": {"agree": 2, "disagree": 0}, "on_each_pair's_order": {"agree": 0, "disagree": 0, "too_close_to_tell": 1}, "mean_difference": 0.45, "mean_absolute_difference_as_percent_of_the_mean_size": 1.5, "mean_absolute_difference_in_changes_between_members_as_percent_of_their_mean_size": null}, "HSE06 against r²SCAN": {"on_each_member's_sign": {"agree": 2, "disagree": 0}, "on_each_pair's_order": {"agree": 0, "disagree": 0, "too_close_to_tell": 1}, "mean_difference": 0.75, "mean_absolute_difference_as_percent_of_the_mean_size": 2.6, "mean_absolute_difference_in_changes_between_members_as_percent_of_their_mean_size": null}}}, {"quantity": "the mean over a film of the size of ⁶⁷Zn's C_Q at the nearest metal to an H on metal at charge −1, in MHz", "methods_and_checks": ["Plane-wave PAW DFT in VASP 6.6.1, with the potentials In_d, Ga_d_GW, Zn, O and H, at 450 eV, in a periodic amorphous cell of about 72 metal atoms, made self-consistent at the one k-point (¼, ¼, ¼). Each run begins with a rough one in PBEsol, which in a charged cell gives a BRMIX warning, as it starts from neutral atoms. Every run is a single point at a structure that r²SCAN relaxed in our DFT code, in a cell that a learned potential had quenched. A defect's structure is a minimum from a search about one site. It needn't be the lowest there, nor its charge the stable one. The cell has one defect for about 100 O, and a uniform background cancels any charge. Its O are matched to the perfect film's by the least movement, which also names any vacant site, and a distance from the defect is from the nearest of that site and its H. r²SCAN and LAK are meta-GGAs, and HSE06 is a screened hybrid. A quadrupole coupling, as NMR sees it, is C_Q = eQV_zz/h, where V_zz is the largest principal value in size of the electric field gradient at the nucleus, with the atoms at rest and no spin. η is that tensor's asymmetry, from 0 to 1, and near 1 the sign of C_Q means little. Q is 2.85783 for ²H, −25.58 for ¹⁷O, 772 for ¹¹⁵In, 107 for ⁷¹Ga and 122 for ⁶⁷Zn, in mb (Pyykkö, Mol. Phys. 116, 1328, 2018), the last good to 8%. The cores are frozen, so their polarisation is left out. The atoms described are any H, any hydroxyl's O, the nearest metal to any H on metal and, where electrons are trapped, the nearby metal or pair of metals whose spheres gain most s electrons in r²SCAN. Beside an H, those must also match the metals that hold the electrons in our DFT code. If that leaves no O or no metal, the most changed one is added, which is that within 4 Å whose 1s level the defect moves most, up or down. In, Ga and Zn count as bonded to O within 2.65, 2.35 and 2.5 Å, and to H within 2.45, 2.2 and 2.25, and H to O within 1.3. Against PySCF's r²SCAN with all electrons in 11 small molecules, the gradients at In, Ga and Zn were on average 10 to 12% too small with the usual potentials, and 2 to 4% with semicore ones, which free the next s and p shells. With either they were about 4% too small at O, and 3% too large at H. In four cells of amorphous InGaZnO₄, semicore potentials raised In's by 10%, Ga's by 9% and Zn's by 4%. No value here is corrected for that. In five defects' cells with the usual potentials, a cutoff of 600 eV or four k-points moved an element's in r²SCAN by under 1% on average. No larger cell was tried, and no second code has repeated a film. Against seven measured couplings of Zn, Ga and O in crystalline oxides and hydroxides, r²SCAN's median miss was 20%, which misses our bar of 15%, LAK's 20% and HSE06's 18%. r²SCAN's were 20 to 26% too small at three Ga, 43% at the one Zn, and up to 17% too large at three O. With semicore potentials, which we tried afterwards, its median miss was 18%. We found none at In or H, or in a film. Sites with no such form, which can be most of them, give no value. Two sites that lead to one form count once, and a quantity is over those that have it in all its methods. The methods share their atoms, so they can agree on a difference that is only the sample's scatter."], "members": [{"member": "In:Ga:Zn = 2:1:1, cooled at 10 K/ps", "note": "Over 10 values, with a standard error of about 2.5. In 10, the form is of a sort that usually isn't the lowest at this charge. In 3, the form leaves a lasting rearrangement of the film."}, {"member": "In:Ga:Zn = 1:2:1, cooled at 10 K/ps", "note": "Over 12 values, with a standard error of about 2.2. In 12, the form is of a sort that usually isn't the lowest at this charge. In 7, the form leaves a lasting rearrangement of the film."}]}, {"quantity": "the mean over a film of the size of ⁷¹Ga's C_Q at a metal with a share of the trapped electrons at charge −1 (with two electrons trapped on metals), in MHz", "methods_and_checks": ["Plane-wave PAW DFT in VASP 6.6.1, with the potentials In_d, Ga_d_GW, Zn, O and H, at 450 eV, in a periodic amorphous cell of about 72 metal atoms, made self-consistent at the one k-point (¼, ¼, ¼). Each run begins with a rough one in PBEsol, which in a charged cell gives a BRMIX warning, as it starts from neutral atoms. Every run is a single point at a structure that r²SCAN relaxed in our DFT code, in a cell that a learned potential had quenched. A defect's structure is a minimum from a search about one site. It needn't be the lowest there, nor its charge the stable one. The cell has one defect for about 100 O, and a uniform background cancels any charge. Its O are matched to the perfect film's by the least movement, which also names any vacant site, and a distance from the defect is from the nearest of that site and its H. r²SCAN and LAK are meta-GGAs, and HSE06 is a screened hybrid. A quadrupole coupling, as NMR sees it, is C_Q = eQV_zz/h, where V_zz is the largest principal value in size of the electric field gradient at the nucleus, with the atoms at rest and no spin. η is that tensor's asymmetry, from 0 to 1, and near 1 the sign of C_Q means little. Q is 2.85783 for ²H, −25.58 for ¹⁷O, 772 for ¹¹⁵In, 107 for ⁷¹Ga and 122 for ⁶⁷Zn, in mb (Pyykkö, Mol. Phys. 116, 1328, 2018), the last good to 8%. The cores are frozen, so their polarisation is left out. The atoms described are any H, any hydroxyl's O, the nearest metal to any H on metal and, where electrons are trapped, the nearby metal or pair of metals whose spheres gain most s electrons in r²SCAN. Beside an H, those must also match the metals that hold the electrons in our DFT code. If that leaves no O or no metal, the most changed one is added, which is that within 4 Å whose 1s level the defect moves most, up or down. In, Ga and Zn count as bonded to O within 2.65, 2.35 and 2.5 Å, and to H within 2.45, 2.2 and 2.25, and H to O within 1.3. Against PySCF's r²SCAN with all electrons in 11 small molecules, the gradients at In, Ga and Zn were on average 10 to 12% too small with the usual potentials, and 2 to 4% with semicore ones, which free the next s and p shells. With either they were about 4% too small at O, and 3% too large at H. In four cells of amorphous InGaZnO₄, semicore potentials raised In's by 10%, Ga's by 9% and Zn's by 4%. No value here is corrected for that. In five defects' cells with the usual potentials, a cutoff of 600 eV or four k-points moved an element's in r²SCAN by under 1% on average. No larger cell was tried, and no second code has repeated a film. Against seven measured couplings of Zn, Ga and O in crystalline oxides and hydroxides, r²SCAN's median miss was 20%, which misses our bar of 15%, LAK's 20% and HSE06's 18%. r²SCAN's were 20 to 26% too small at three Ga, 43% at the one Zn, and up to 17% too large at three O. With semicore potentials, which we tried afterwards, its median miss was 18%. We found none at In or H, or in a film. Sites with no such form, which can be most of them, give no value. Two sites that lead to one form count once, and a quantity is over those that have it in all its methods. The methods share their atoms, so they can agree on a difference that is only the sample's scatter."], "members": [{"member": "In:Ga:Zn = 2:1:1, cooled at 10 K/ps", "note": "Over 5 values, with a standard error of about 3.8. In 2, the form is shallow in r²SCAN, and may ionise in a larger cell. In 3, the form leaves a lasting rearrangement of the film. In 5, the form is of a sort that in HSE06 is almost never as stable as charge +1, except in Ga-rich films with no In. In 1, the form lies over another that a wider search found at its site. In 1, the form relaxes to another structure in HSE06.", "r²SCAN": 20.0, "LAK": 21.1, "HSE06": 20.8}, {"member": "In:Ga:Zn = 1:2:1, cooled at 10 K/ps", "note": "Over 17 values, with a standard error of about 1.6. In 17, the form is of a sort that in HSE06 is almost never as stable as charge +1, except in Ga-rich films with no In. In 13, the form leaves a lasting rearrangement of the film. In 2, the form lies over another that a wider search found at its site. In 2, the form is shallow in r²SCAN, and may ionise in a larger cell.", "r²SCAN": 20.6, "LAK": 21.8, "HSE06": 21.6}], "agreement": {"margin": 5.4, "all methods": {"on_each_member's_sign": {"agree": 2, "disagree": 0}, "on_each_pair's_order": {"agree": 0, "disagree": 0, "too_close_to_tell": 1}}, "LAK against r²SCAN": {"on_each_member's_sign": {"agree": 2, "disagree": 0}, "on_each_pair's_order": {"agree": 0, "disagree": 0, "too_close_to_tell": 1}, "mean_difference": 1.15, "mean_absolute_difference_as_percent_of_the_mean_size": 5.7, "mean_absolute_difference_in_changes_between_members_as_percent_of_their_mean_size": null}, "HSE06 against r²SCAN": {"on_each_member's_sign": {"agree": 2, "disagree": 0}, "on_each_pair's_order": {"agree": 0, "disagree": 0, "too_close_to_tell": 1}, "mean_difference": 0.9, "mean_absolute_difference_as_percent_of_the_mean_size": 4.4, "mean_absolute_difference_in_changes_between_members_as_percent_of_their_mean_size": null}}}, {"quantity": "the mean over a film of the size of ⁷¹Ga's C_Q at the most changed metal within 4 Å at charge +1, in MHz", "methods_and_checks": ["Plane-wave PAW DFT in VASP 6.6.1, with the potentials In_d, Ga_d_GW, Zn, O and H, at 450 eV, in a periodic amorphous cell of about 72 metal atoms, made self-consistent at the one k-point (¼, ¼, ¼). Each run begins with a rough one in PBEsol, which in a charged cell gives a BRMIX warning, as it starts from neutral atoms. Every run is a single point at a structure that r²SCAN relaxed in our DFT code, in a cell that a learned potential had quenched. A defect's structure is a minimum from a search about one site. It needn't be the lowest there, nor its charge the stable one. The cell has one defect for about 100 O, and a uniform background cancels any charge. Its O are matched to the perfect film's by the least movement, which also names any vacant site, and a distance from the defect is from the nearest of that site and its H. r²SCAN and LAK are meta-GGAs, and HSE06 is a screened hybrid. A quadrupole coupling, as NMR sees it, is C_Q = eQV_zz/h, where V_zz is the largest principal value in size of the electric field gradient at the nucleus, with the atoms at rest and no spin. η is that tensor's asymmetry, from 0 to 1, and near 1 the sign of C_Q means little. Q is 2.85783 for ²H, −25.58 for ¹⁷O, 772 for ¹¹⁵In, 107 for ⁷¹Ga and 122 for ⁶⁷Zn, in mb (Pyykkö, Mol. Phys. 116, 1328, 2018), the last good to 8%. The cores are frozen, so their polarisation is left out. The atoms described are any H, any hydroxyl's O, the nearest metal to any H on metal and, where electrons are trapped, the nearby metal or pair of metals whose spheres gain most s electrons in r²SCAN. Beside an H, those must also match the metals that hold the electrons in our DFT code. If that leaves no O or no metal, the most changed one is added, which is that within 4 Å whose 1s level the defect moves most, up or down. In, Ga and Zn count as bonded to O within 2.65, 2.35 and 2.5 Å, and to H within 2.45, 2.2 and 2.25, and H to O within 1.3. Against PySCF's r²SCAN with all electrons in 11 small molecules, the gradients at In, Ga and Zn were on average 10 to 12% too small with the usual potentials, and 2 to 4% with semicore ones, which free the next s and p shells. With either they were about 4% too small at O, and 3% too large at H. In four cells of amorphous InGaZnO₄, semicore potentials raised In's by 10%, Ga's by 9% and Zn's by 4%. No value here is corrected for that. In five defects' cells with the usual potentials, a cutoff of 600 eV or four k-points moved an element's in r²SCAN by under 1% on average. No larger cell was tried, and no second code has repeated a film. Against seven measured couplings of Zn, Ga and O in crystalline oxides and hydroxides, r²SCAN's median miss was 20%, which misses our bar of 15%, LAK's 20% and HSE06's 18%. r²SCAN's were 20 to 26% too small at three Ga, 43% at the one Zn, and up to 17% too large at three O. With semicore potentials, which we tried afterwards, its median miss was 18%. We found none at In or H, or in a film. Sites with no such form, which can be most of them, give no value. Two sites that lead to one form count once, and a quantity is over those that have it in all its methods. The methods share their atoms, so they can agree on a difference that is only the sample's scatter."], "members": [{"member": "In:Ga:Zn = 2:1:1, cooled at 10 K/ps", "note": "Over 7 values, with a standard error of about 1.5. In 1, the form leaves a lasting rearrangement of the film. In 1, the form lies over another that a wider search found at its site.", "r²SCAN": 19.4, "LAK": 19.6, "HSE06": 20.2}, {"member": "In:Ga:Zn = 1:2:1, cooled at 10 K/ps", "note": "Over 9 values, with a standard error of about 1.2. In 1, the form leaves a lasting rearrangement of the film.", "r²SCAN": 18.2, "LAK": 18.3, "HSE06": 18.8}], "agreement": {"margin": 2.1, "all methods": {"on_each_member's_sign": {"agree": 2, "disagree": 0}, "on_each_pair's_order": {"agree": 0, "disagree": 0, "too_close_to_tell": 1}}, "LAK against r²SCAN": {"on_each_member's_sign": {"agree": 2, "disagree": 0}, "on_each_pair's_order": {"agree": 0, "disagree": 0, "too_close_to_tell": 1}, "mean_difference": 0.15, "mean_absolute_difference_as_percent_of_the_mean_size": 0.8, "mean_absolute_difference_in_changes_between_members_as_percent_of_their_mean_size": null}, "HSE06 against r²SCAN": {"on_each_member's_sign": {"agree": 2, "disagree": 0}, "on_each_pair's_order": {"agree": 0, "disagree": 0, "too_close_to_tell": 1}, "mean_difference": 0.7, "mean_absolute_difference_as_percent_of_the_mean_size": 3.7, "mean_absolute_difference_in_changes_between_members_as_percent_of_their_mean_size": null}}}, {"quantity": "the mean over a film of the size of ⁷¹Ga's C_Q at the nearest metal to an H on metal at charge −1, in MHz", "methods_and_checks": ["Plane-wave PAW DFT in VASP 6.6.1, with the potentials In_d, Ga_d_GW, Zn, O and H, at 450 eV, in a periodic amorphous cell of about 72 metal atoms, made self-consistent at the one k-point (¼, ¼, ¼). Each run begins with a rough one in PBEsol, which in a charged cell gives a BRMIX warning, as it starts from neutral atoms. Every run is a single point at a structure that r²SCAN relaxed in our DFT code, in a cell that a learned potential had quenched. A defect's structure is a minimum from a search about one site. It needn't be the lowest there, nor its charge the stable one. The cell has one defect for about 100 O, and a uniform background cancels any charge. Its O are matched to the perfect film's by the least movement, which also names any vacant site, and a distance from the defect is from the nearest of that site and its H. r²SCAN and LAK are meta-GGAs, and HSE06 is a screened hybrid. A quadrupole coupling, as NMR sees it, is C_Q = eQV_zz/h, where V_zz is the largest principal value in size of the electric field gradient at the nucleus, with the atoms at rest and no spin. η is that tensor's asymmetry, from 0 to 1, and near 1 the sign of C_Q means little. Q is 2.85783 for ²H, −25.58 for ¹⁷O, 772 for ¹¹⁵In, 107 for ⁷¹Ga and 122 for ⁶⁷Zn, in mb (Pyykkö, Mol. Phys. 116, 1328, 2018), the last good to 8%. The cores are frozen, so their polarisation is left out. The atoms described are any H, any hydroxyl's O, the nearest metal to any H on metal and, where electrons are trapped, the nearby metal or pair of metals whose spheres gain most s electrons in r²SCAN. Beside an H, those must also match the metals that hold the electrons in our DFT code. If that leaves no O or no metal, the most changed one is added, which is that within 4 Å whose 1s level the defect moves most, up or down. In, Ga and Zn count as bonded to O within 2.65, 2.35 and 2.5 Å, and to H within 2.45, 2.2 and 2.25, and H to O within 1.3. Against PySCF's r²SCAN with all electrons in 11 small molecules, the gradients at In, Ga and Zn were on average 10 to 12% too small with the usual potentials, and 2 to 4% with semicore ones, which free the next s and p shells. With either they were about 4% too small at O, and 3% too large at H. In four cells of amorphous InGaZnO₄, semicore potentials raised In's by 10%, Ga's by 9% and Zn's by 4%. No value here is corrected for that. In five defects' cells with the usual potentials, a cutoff of 600 eV or four k-points moved an element's in r²SCAN by under 1% on average. No larger cell was tried, and no second code has repeated a film. Against seven measured couplings of Zn, Ga and O in crystalline oxides and hydroxides, r²SCAN's median miss was 20%, which misses our bar of 15%, LAK's 20% and HSE06's 18%. r²SCAN's were 20 to 26% too small at three Ga, 43% at the one Zn, and up to 17% too large at three O. With semicore potentials, which we tried afterwards, its median miss was 18%. We found none at In or H, or in a film. Sites with no such form, which can be most of them, give no value. Two sites that lead to one form count once, and a quantity is over those that have it in all its methods. The methods share their atoms, so they can agree on a difference that is only the sample's scatter."], "members": [{"member": "In:Ga:Zn = 2:1:1, cooled at 10 K/ps", "note": "Over 8 values, with a standard error of about 3.4. In 8, the form is of a sort that usually isn't the lowest at this charge. In 2, the form leaves a lasting rearrangement of the film."}, {"member": "In:Ga:Zn = 1:2:1, cooled at 10 K/ps", "note": "Over 15 values, with a standard error of about 2.3. In 9, the form leaves a lasting rearrangement of the film. In 15, the form is of a sort that usually isn't the lowest at this charge.", "r²SCAN": 21.9, "LAK": 22.0, "HSE06": 22.5}]}]}